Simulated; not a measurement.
{"formula": "BaSi2O5", "space_group": "Pnma", "property": "point defect", "of": {"defect": "As on Si's site"}, "method": {"name": "HSE06 supercell at one k-point, with the atoms held where r²SCAN left them after a search in PBEsol, and corrected for its size", "program": "VASP 6.6.1, with our DFT code for the band gap and the permittivities, and pydefect 0.10.1 for the correction", "known_error": "Twenty donors' levels were 0.13 eV from measured ones on average, but the eight deeper than 0.1 eV were 0.3 off and the worst 1.2."}, "notes": ["Charges from +1 to −1 were calculated, in a supercell of 128 atoms whose images lie 12.0 Å apart. There, at one mean-value k-point, away from Γ, VASP relaxed nine defect structures with PBEsol, and then, with r²SCAN, the best at each charge that the defect held. A relaxation stops, often at its first step in the second functional, once it is predicted to gain under 4 meV more in the first or 8 meV in the second, and that gain is counted. One that runs out of steps may have up to 50 meV left. The size correction (after Kumagai and Oba) uses a static permittivity of 6.4 to 8.4 by axis.", "Only the nearest neighbours are listed, so longer bonds may be left out.", "The remaining notes are on the crystal's structure and ground state.", "The gap in r²SCAN is typically 20 to 30% too narrow, by our tests."], "caution": "Some of these results are doubtful; see the notes after them.", "values": {"host_band_gap_eV": 6.6, "stable_charges": [1, -1], "transition_levels": [{"charges": "+1/-1", "above_valence_band_eV": 3.73, "below_conduction_band_eV": 2.88}]}, "structure": {"cell": {"a": 13.56, "b": 7.699, "c": 4.632}, "sites": [["Ba", "4c", 0.0437, 0.25, 0.2155], ["Si", "8d", 0.1834, 0.5481, 0.6378], ["O", "4c", 0.3383, 0.25, 0.0446], ["O", "8d", 0.0865, 0.0374, 0.7618], ["O", "8d", 0.219, 0.0541, 0.3458]], "relaxed_in": "r²SCAN", "starting_structure": "a measured one from the Crystallography Open Database"}, "ground_state": {"method": "r²SCAN", "program": "our DFT code", "energy_above_hull_meV_per_atom": 0, "magnetic_order": "none"}, "notes_on_the_results": {"notes": ["VASP then ran HSE06 on three of the defect's structures and on the perfect cell, with the atoms held. Those are the states that were stable in r²SCAN or might become so, and the hybrid hasn't tested any other charge. The valence-band top is the perfect cell's highest level, moved by r²SCAN's step from its k-point to the true top, and the gap of 6.6 eV is HSE06's by our DFT code.", "As the Fermi level rises through the gap, the defect's charge goes from +1 to −1. (+1/−1) lies 3.73 eV above the valence-band top and 2.88 eV below the conduction-band bottom. It takes more than one electron at once (negative U), and there the charge 0 lies 0.24 eV higher.", "Counting from the valence-band top, the study from r²SCAN's energies, in the same gap, has (+1/−1) at 3.69 eV.", "At a charge of +1, it has 4 O at 1.64 to 1.70 Å, where Si had 4 O at 1.58 to 1.64 Å. At a charge of −1, it has 3 O at 1.75 to 1.86 Å, where Si had 4 O at 1.58 to 1.64 Å (of which 1 O is now 2.37 Å away), and lies 0.5 Å off the site, and 3 O atoms have moved 0.6 to 0.7 Å away from the defect's site.", "HSE06 often makes so wide a gap too narrow, by a few tenths of an eV or, in the widest, by over 2 eV, so levels may lie further from one edge or both than is given, and one just inside the true gap may be missed."]}, "run_times": {"this_property": ["Our DFT code, r²SCAN single point (32 atoms, 24 k-points): 16 s on 4 vCPUs (AMD EPYC).", "Our DFT code, HSE06 single point with band energies (32 atoms, 18 k-points, bands at 1 k-point): 2.4 min on 16 vCPUs (AMD EPYC).", "Our DFT code, r²SCAN single point with band energies (32 atoms, 48 k-points, bands at 4 k-points): 11 s on 16 vCPUs (AMD EPYC).", "Our DFT code, r²SCAN DFPT Γ-point phonons, permittivity and Born charges with their ground state (32 atoms, 24 k-points, further k-points of its own for the field's response): 73 s on 16 vCPUs (AMD EPYC).", "pydefect, finite-size charge corrections, 10 runs: 2 to 6 s each on 4 vCPUs (Intel Xeon), summing to 34 s.", "Its runs, timed or not, include those on the perfect crystal, and the semilocal search for the defect's structures."]}}